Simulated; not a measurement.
{"formula": "Cu2WO4", "space_group": "P-1", "property": "point defect", "of": {"defect": "Mg on Cu's site", "site": ["Cu", "2i", 0.2193, 0.7041, 0.4013]}, "method": {"name": "HSE06 supercell at one k-point, with the atoms held where r²SCAN left them after a search in PBEsol, and corrected for its size", "program": "VASP 6.6.1, with our DFT code for the band gap and the permittivities, and pydefect 0.10.1 for the correction", "known_error": "Twenty donors' levels were 0.13 eV from measured ones on average, but the eight deeper than 0.1 eV were 0.3 off and the worst 1.2."}, "notes": ["Charges from +1 to −1 were calculated, in a supercell of 84 atoms whose images lie 10.1 Å apart. There, at one mean-value k-point, away from Γ, VASP relaxed ten defect structures with PBEsol, and then, with r²SCAN, the best at each charge that the defect held. A relaxation stops, often at its first step in the second functional, once it is predicted to gain under 4 meV more in the first or 8 meV in the second, and that gain is counted. One that runs out of steps may have up to 50 meV left. The size correction (after Kumagai and Oba) uses a static permittivity of 10.8 to 12.5 by axis. Of three sites it is on the one that is lowest at a charge of +1, by 0.91 and 1.42 eV in PBEsol. Its other charges were started only there, and on another site its levels may differ. Of the five sites that Cu has, only three were calculated.", "Only the nearest neighbours are listed, so longer bonds may be left out.", "The remaining notes are on the crystal's structure and ground state.", "r²SCAN binds monovalent Cu in oxides too weakly against divalent Cu and the metal, by about 0.1 eV for each Cu atom in our test against measurement. So it makes Cu₂O unstable against CuO and Cu, though the real one is stable.", "r²SCAN puts Cu's and Ag's filled d levels too high, so such a compound's gap is typically 0.8 to 1.5 eV too narrow, and can close."], "caution": "Some of these results are doubtful; see the notes after them.", "structure": {"cell": {"a": 5.861, "b": 7.89, "c": 8.142, "alpha": 110.19, "beta": 95.1, "gamma": 93}, "sites": [["Cu", "1a", 0, 0, 0], ["Cu", "1b", 0, 0, 0.5], ["Cu", "2i", 0.1283, 0.3617, 0.0481], ["Cu", "2i", 0.143, 0.2423, 0.3368], ["Cu", "2i", 0.2193, 0.7041, 0.4013], ["W", "2i", 0.3475, 0.638, 0.7747], ["W", "2i", 0.4913, 0.072, 0.8201], ["O", "2i", 0.1341, 0.6645, 0.6025], ["O", "2i", 0.1389, 0.5415, 0.8754], ["O", "2i", 0.2493, 0.0652, 0.6696], ["O", "2i", 0.2801, 0.8215, 0.2472], ["O", "2i", 0.2921, 0.9226, 0.9488], ["O", "2i", 0.4196, 0.2871, 0.0086], ["O", "2i", 0.4342, 0.1735, 0.2867], ["O", "2i", 0.489, 0.4536, 0.658]], "relaxed_in": "r²SCAN", "starting_structure": "a calculated one from the Materials Project"}, "values": {"host_band_gap_eV": 2.34, "stable_charges": [1, 0], "further_charges_may_be_stable": true, "transition_levels": [{"charges": "+1/0", "above_valence_band_eV": 1.52, "below_conduction_band_eV": 0.82}]}, "ground_state": {"method": "r²SCAN", "program": "our DFT code", "energy_above_hull_meV_per_atom": 54, "magnetic_order": "none"}, "notes_on_the_results": {"notes": ["VASP then ran HSE06 on three of the defect's structures and on the perfect cell, with the atoms held. Those are the states that were stable in r²SCAN or might become so, and the hybrid hasn't tested any other charge. The valence-band top is the perfect cell's highest level, moved by r²SCAN's step from its k-point to the true top, and the gap of 2.3 eV is HSE06's by our DFT code. These values leave out spin–orbit coupling, which narrows the ground state's gap by 0.05 eV.", "As the Fermi level rises through the gap, the defect's charge goes from +1 to 0. (+1/0) lies 1.52 eV above the valence-band top and 0.82 eV below the conduction-band bottom. No negative state was found to be stable in the gap (but no starting structure put a second electron into the first one's distortion).", "Counting from the valence-band top, the study from r²SCAN's energies, in the same gap, has (+1/0) at 1.68 eV. That study's energy at a charge of 0 isn't plain r²SCAN's, whose self-interaction tends to spread a carrier. The trapped electron's energy is taken from its orbital, as calculated in the same structure without that carrier.", "At a charge of +1, it has 4 O at 1.95 to 2.06 Å, where Cu had 3 O at 1.85 to 2.16 Å, and lies 0.6 Å off the site. At a charge of 0, with one unpaired electron and 72% of the atoms' spin on one W, it has 4 O at 1.97 to 2.00 Å, where Cu had 3 O at 1.85 to 2.16 Å, and lies 0.6 Å off the site.", "At a charge of 0, HSE06 leaves a force of 0.9 eV/Å, net of any in the perfect cell, on an atom, so that state might gain up to some tenths of an eV by relaxing. With self-interaction taken out, the study in r²SCAN traps an electron 0.66 eV from the conduction-band bottom, at a charge of 0. Methods can differ by half an eV or more on such a carrier, even on one structure.", "At a charge of −1 the extra electrons spread widely from each of the search's usual starting structures that settled in PBEsol, whose conduction band lies too low. So four distorted starting structures were relaxed again at a k-point where that band lies 0.05 eV higher. None gave a settled structure with those electrons localised in the gap. A DX centre isn't ruled out.", "The remaining notes are on the crystal's structure and ground state.", "Learned potentials relaxed some other structures of this formula and put them higher, and DFT didn't calculate them, so one may still be lower."]}, "run_times": {"this_property": ["Our DFT code, r²SCAN single point (28 atoms, 36 k-points): 11 s on 16 vCPUs (AMD EPYC).", "Our DFT code, HSE06 single point with band energies (28 atoms, 48 k-points, bands at 4 k-points): 4.4 min on 32 vCPUs (AMD EPYC).", "Our DFT code, r²SCAN single point with band energies (28 atoms, 60 k-points, bands at 4 k-points): 11 s on 16 vCPUs (AMD EPYC).", "Our DFT code, r²SCAN DFPT Γ-point phonons, permittivity and Born charges with their ground state (28 atoms, 72 k-points, further k-points of its own for the field's response): 3.0 min on 16 vCPUs (AMD EPYC).", "pydefect, finite-size charge corrections, 19 runs: 2 to 5 s each on 4 vCPUs, summing to 56 s.", "Its runs, timed or not, include those on the perfect crystal, and the semilocal search for the defect's structures."]}}